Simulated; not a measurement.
{"formula": "TiFeRhSn", "space_group": "F-43m", "property": "relaxed structure and formation energy", "method": {"name": "r²SCAN", "program": "dft", "known_error": "On magnetic metals in our tests, it missed measured formation enthalpies by 0.08 eV per atom and volumes by 2% on average. Its competing phases and elements may have used any of our builds. Put on one zero, their energies agreed within 0.13 meV per atom in nine of ten, but about one magnetic run in fifty ended in another state."}, "notes": ["A learned potential took the relaxation's first steps, and DFT finished it. No distortion of lower symmetry was looked for, except any that an order of spins or orbitals brings, so the crystal may be unstable against one.", "The values with spin–orbit coupling rest on a further run, with no atom moved and the spins started along c. All the others leave it out.", "The hull is built from a list of measured and predicted phases of these elements, in the same method. Most of those were relaxed by a learned potential and then loosely by DFT, which in a few left the potential's cell as it was.", "In our tests the cohesive energies of 22 transition metals missed by 0.4 eV per atom on average, and a compound carries its elements' errors in proportion.", "The states at the Fermi level are averaged over about 0.1 eV.", "Our list of phases has no other structure of this formula, so none was compared.", "r²SCAN puts the magnetic metals Cr, Fe and Co too low in energy beside many of their compounds, so one that has been made can seem unstable, most of all where that element is among its competing phases. In our tests, the formation energies of CoSb, Co₂P, Zr₂Co, HfCo₂, FeGe, FeSi and Cr₃Si lay about 0.1 to 0.2 eV per atom above measured ones, but those of Pt's alloys with Cr or Fe (CrPt₃, FePt, FePt₃ and Fe₃Pt) lay about as far below. r²SCAN puts grey tin, the reference for Sn, about 0.1 eV per atom too far below white tin, the metal (against the real difference in Mehl et al., arXiv:2010.07168). So a metal's formation energy can be about 0.1 eV too high for each Sn atom, as our fit to measured intermetallics also finds, with a wide scatter. That changes its energy above the hull only where elemental Sn is a competing phase.", "r²SCAN can give a metal moments that are too large, or that the real one lacks, and can choose the wrong order."], "caution": "Some of these results are doubtful; see the notes after them.", "values": {"formation_energy_eV_per_atom": -0.481, "energy_above_hull_meV_per_atom": 45, "cohesive_energy_eV_per_atom": 4.99, "band_gap_eV": 0.0, "states_at_fermi_level_per_eV_per_atom": 0.34, "unenhanced_sommerfeld_coefficient_mJ_per_K2_per_mol_of_atoms": 0.8, "density_g_per_cm3": 8.98, "volume_Å3_per_atom": 15.05, "magnetic_order": "antiferromagnetic", "kind_of_order_is_decided_in_this_method": true, "net_moment_μB_per_formula_unit": 0.0, "formation_energy_with_spin_orbit_eV_per_atom": -0.479, "band_gap_with_spin_orbit_eV": 0.0, "states_at_fermi_level_with_spin_orbit_per_eV_per_atom": 0.34, "dimensions_of_bonding": 3, "is_polar": false, "nearest_neighbours_Å": {"Fe–Sn": 2.69, "Ti–Fe": 2.69, "Ti–Rh": 2.69}, "neighbours": {"Ti": "4 Fe at 2.69 Å, 4 Rh at 2.69 Å and 6 Sn at 3.11 Å", "Fe": "4 Sn at 2.69 Å, 4 Ti at 2.69 Å and 6 Rh at 3.11 Å", "Rh": "4 Ti at 2.69 Å, 4 Sn at 2.69 Å and 6 Fe at 3.11 Å", "Sn": "4 Fe at 2.69 Å, 4 Rh at 2.69 Å and 6 Ti at 3.11 Å"}, "lowest_mixture_of_other_formulas": [{"formula": "Ti7Rh7Sn6", "space_group": "Cm", "share_of_atoms": 0.714, "formation_energy_eV_per_atom": -0.736, "structure_is_from": "our own calculations"}, {"formula": "Fe", "share_of_atoms": 0.25}, {"formula": "Sn", "share_of_atoms": 0.036}], "energy_above_that_mixture_meV_per_atom": 45}, "structure": {"cell": {"a": 6.221}, "sites": [["Ti", "4a", 0, 0, 0], ["Fe", "4c", 0.25, 0.25, 0.25], ["Rh", "4d", 0.75, 0.75, 0.75], ["Sn", "4b", 0.5, 0.5, 0.5]], "relaxed_in": "r²SCAN", "before_relaxation": {"source": "a calculated one from the Open Quantum Materials Database", "space_group": "F-43m", "cell": {"a": 6.22}, "sites": [["Ti", "4a", 0, 0, 0], ["Fe", "4c", 0.25, 0.25, 0.25], ["Rh", "4d", 0.75, 0.75, 0.75], ["Sn", "4b", 0.5, 0.5, 0.5]]}}, "notes_on_the_results": {"notes": ["The formation energy is relative to ω-Ti (lower in r²SCAN than its usual form), ferromagnetic bcc Fe, fcc Rh and grey Sn.", "In its magnetic order, a distortion strains the crystal by up to 0.4%, which is averaged out in the structure that is given."]}, "run_times": {"relaxation_and_ground_state": ["The learned potential PET-OMat, first guess at the structure, which DFT may not use (4 atoms): 7 s on 4 vCPUs (AMD EPYC).", "r²SCAN single point, 4 runs (4 atoms, spin-polarised): from 11 s (6×6×6 k-mesh) to 19 s (864 k-points, light settings) on 4 vCPUs (AMD EPYC), summing to 56 s.", "r²SCAN relaxation (4 atoms, 9×9×9 k-mesh, spin-polarised, 5 steps): 16 s on 4 vCPUs (AMD EPYC).", "r²SCAN relaxation, 2 runs (spin-polarised): 11 s (4 atoms, 15×15×15 k-mesh, 5 steps) and 20 s (8 atoms, 720 k-points, 4 steps) on 16 vCPUs (AMD EPYC).", "r²SCAN single point, 9 runs: from 5 s (4 atoms, 9×9×9 k-mesh, light settings) to 38 s (8 atoms, 720 k-points, spin-polarised) on 4 vCPUs (AMD EPYC), summing to 2.7 min.", "r²SCAN single point (16 atoms, 256 k-points, spin-polarised, light settings): 19 s on 16 vCPUs (AMD EPYC).", "r²SCAN single point with band energies (8 atoms, 720 k-points, bands at 186 k-points, spin-polarised): 22 s on 16 vCPUs (AMD EPYC).", "r²SCAN single point with density of states (8 atoms, 245 k-points, 1,960-point k-mesh for the density of states, spin-polarised): 17 s on 16 vCPUs (AMD EPYC).", "r²SCAN+SOC single point with density of states (8 atoms, 245 k-points, 1,960-point k-mesh for the density of states): 51 s on 16 vCPUs (AMD EPYC).", "Together these used 54 vCPU-minutes."]}}